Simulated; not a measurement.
{"formula": "Lu2W3O12", "space_group": "Pbcn", "property": "lattice thermal conductivity", "of": {"temperature_K": 600}, "method": {"name": "the phonons' Boltzmann equation with three-phonon, four-phonon and isotope scattering, and wave-like tunnelling between branches, on forces from r²SCAN", "program": "The DFT code, phono3py 4.13 and FourPhonon 1.3, with our own scripts for the force constants", "known_error": "In our tests near 300 K, some in PBEsol, crystals that were too anharmonic for this method or had imaginary modes came out at 0.3 to 4 times the measured value."}, "notes": ["The crystal is taken as perfectly ordered, and any mixing of its elements on one kind of site, as in a solid solution, would usually lower the conductivity, and greatly if their masses differ widely.", "An element's sites are numbered in the order in which the structure lists them.", "Wavevectors q are in the reciprocal axes of the conventional cell.", "The values leave out spin–orbit coupling.", "The remaining notes are on the crystal's structure and ground state.", "In a wide-gap oxide of Ti, V, Nb, Ta, Mo or W, the gap in r²SCAN is typically 0 to 15% below the measured edge of absorption, by our tests.", "With spin–orbit coupling a gap in r²SCAN is usually too narrow, so it needn't be nearer the real one than the gap without."], "caution": "Some of these results are doubtful; see the notes after them.", "values": {"conductivity_W_per_m_K": null}, "structure": {"cell": {"a": 13.833, "b": 9.913, "c": 10.015}, "sites": [["Lu", "8d", 0.1181, 0.2493, 0.0328], ["W", "4c", 0, 0.9743, 0.25], ["W", "8d", 0.1435, 0.3927, 0.3839], ["O", "8d", 0.0312, 0.3206, 0.4302], ["O", "8d", 0.0616, 0.1285, 0.8672], ["O", "8d", 0.0851, 0.0783, 0.1664], ["O", "8d", 0.1396, 0.4305, 0.9112], ["O", "8d", 0.1645, 0.3607, 0.212], ["O", "8d", 0.237, 0.3201, 0.4818]], "relaxed_in": "r²SCAN", "starting_structure": "a calculated one from the Materials Project"}, "ground_state": {"method": "r²SCAN", "program": "dft", "energy_above_hull_meV_per_atom": 0, "magnetic_order": "none"}, "notes_on_the_results": {"notes": ["The conductivity isn't settled, since at 600 K the calculated widths of its phonons are on average 46.0% of their frequencies, counting none as over 100%, and we trust this perturbation theory only up to 8%. Without four-phonon scattering, whose calculated rates are unsure once they are so high, the mean width would be 12.1%. The fitted force constants give no imaginary phonon.", "The solution itself came to 0.75 W/(m K), as a mean over directions. That and the figures below may be far off, and count as no values. In our tests, crystals that were too anharmonic mostly came out at 0.4 to 0.9 times their measured conductivities, but CuI at 4 times. The force constants were fitted to the forces in 36 randomly displaced supercells, with Born charges found by perturbation theory with r²SCAN.", "By direction, the solution came to 0.75 W/(m K) along a, 0.76 along b and 0.73 along c.", "The heat capacity is 1.86 MJ/(m³ K). In displacements as large as classical thermal motion's, the cubic forces are 20% of the harmonic ones. The strongest bonds set that figure, which says little of a loosely held atom. Over all the modes, most of which carry little heat, the phonons' widths are on average 46.0% of their frequencies, and would be 12.1% without four-phonon scattering. Four-phonon collisions make 70% of the scattering of those that carry the heat.", "Half of the heat is carried by phonons below 57 cm⁻¹, and nine tenths below 315, in a spectrum that reaches 1019 and whose widest gap runs from 367 to 837. Half is carried by free paths of over 0.14 nm, in modes that hold 2.8% of the heat capacity. Half is carried by phonons that are faster than 1.2 km/s, and half by those that live longer than 0.14 ps. These medians follow whichever modes still carry the heat, so more scattering can raise them.", "By frequency, in steps of 50 cm⁻¹ from zero, the shares of the heat are 47, 17, 13, 6, 2, 2, 7 and 1%, with 5% above 400. By branch, counted from the lowest at each wavevector, the first 6 carry 7, 16, 8, 3, 3 and 3%, and the other 198 together 61%.", "These are the 8 modes with the largest shares of the heat on this mesh of 75 wavevectors, each with its number of equivalent wavevectors, its frequency, speed and lifetime, and their joint share: branch 3 at q = (0, 0, 1/5), ×2, 26 cm⁻¹, 3.5 km/s, 0.63 ps, 4.8%; branch 2 at q = (1/3, 1/5, 0), ×4, 19 cm⁻¹, 1.7 km/s, 1.2 ps, 4.5%; branch 2 at q = (0, 0, 1/5), ×2, 15 cm⁻¹, 2.1 km/s, 1.5 ps, 4.1%; branch 2 at q = (0, 1/5, 0), ×2, 15 cm⁻¹, 2.0 km/s, 0.93 ps, 2.3%; branch 8 at q = (1/3, 2/5, 1/5), ×8, 36 cm⁻¹, 2.1 km/s, 0.31 ps, 2.2%; branch 2 at q = (0, 1/5, 1/5), ×4, 16 cm⁻¹, 1.6 km/s, 0.61 ps, 1.8%; branch 1 at q = (0, 1/5, 0), ×2, 11 cm⁻¹, 1.5 km/s, 1.0 ps, 1.5%; branch 1 at q = (1/3, 1/5, 0), ×4, 18 cm⁻¹, 1.3 km/s, 0.60 ps, 1.3%. The modes nearest Γ also stand for the longer waves that the mesh misses, so their shares, and those of the lowest frequencies, depend on the mesh. The four-phonon rates are sampled at random, so the lifetime and share of a mode that is scattered mostly that way can be far off.", "It would be 13% higher without four-phonon scattering, the same with one isotope of each element, and the same by relaxation times. Tunnelling between modes gives 97% of it, or 0.73 W/(m K), which is left out of the shares of the heat above. In grains of 100 nm, whose walls scatter every phonon, it is 0.75 W/(m K), or 100% as much. That includes 0.73 W/(m K) of tunnelling, which was calculated again with the walls' scattering added to the modes' widths. Of the heat in those grains, tunnelling aside, half is carried below 58 cm⁻¹ and nine tenths below 315, and the lowest three branches carry 30%. With tunnelling, the conductivity within such a grain is 0.75 W/(m K) along a, 0.76 along b and 0.73 along c. Tunnelling isn't calculated again for the mean values without four-phonon scattering and with one isotope of each element, but is held at 0.73 W/(m K).", "By the fitted force constants, the lowest optical mode at Γ is 24 cm⁻¹, with 68% of its kinetic energy on O (15% on O4 and 14% on O3) and 29% on W (26% on W1); and the lowest mode of the waves that double the cell, at q = (1/2, 1/2, 0), is 12 cm⁻¹, with 40% of its kinetic energy on O (15% on O2), 38% on W (37% on W2) and 22% on Lu. Under 40 cm⁻¹ the fit can be off by tens of cm⁻¹, and can hide a weak instability. A mode can be low because its atoms are heavy, so these shares needn't show which atom is held most loosely.", "At 600 K its phonons are strongly damped. Heat then also shifts their frequencies, which is left out, and can change the value by a third or more. The widths and the four-phonon share may be too high, and the conductivity too low, since the crystal has stiff bonds, with phonons up to 1019 cm⁻¹, and where such bonds swing, as in a molecular ion, this method can overstate four-phonon scattering.", "A separate calculation of its harmonic spectrum, by frozen waves, found no imaginary mode at its own wavevectors.", "The remaining notes are on the crystal's structure and ground state.", "The ground state's band edges weren't searched for again with spin–orbit coupling, so its gap with that may be too wide."]}, "run_times": {"this_property": ["Drawing of randomly displaced supercells: 7 s on 4 vCPUs (AMD EPYC).", "r²SCAN single point, 18 runs: from 53 s (204 atoms, 1 k-point) to 4.6 min (272 atoms, 1 k-point) on 4 vCPUs, summing to 51 min.", "r²SCAN single point, 16 runs: from 21 s (204 atoms, 1 k-point) to 98 s (340 atoms, 1 k-point) on 16 vCPUs, summing to 19 min.", "r²SCAN single point, 6 runs: from 4 s (272 atoms, 1 k-point) to 6 s (340 atoms, 2 k-points) on one H100 GPU, summing to 27 s.", "r²SCAN DFPT permittivity and Born charges with their ground state (68 atoms, 8 k-points, further k-points of its own for the field's response): 3.1 min on 16 vCPUs (Intel Xeon).", "phono3py and FourPhonon, phonon Boltzmann transport with three-phonon scattering and randomly sampled four-phonon processes, after a fit of force constants to given forces (68 atoms, 75 three-phonon q-points): 16 min on 16 vCPUs (AMD EPYC).", "Together these used 14 vCPU-hours and 27 s of an H100."]}}